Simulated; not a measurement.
{"material": "amorphous SiO₂/largely crystalline HfO₂ with an oxide layer of Be, at 10.9×10¹⁴ cations/cm²", "family": "thinner and thicker dipole layers between amorphous silica and largely crystalline hafnia", "design": {"dopant": "Be", "codopant": null, "share": 50, "cations": 12}, "added_cations_1e14_per_cm2": {"Be": 10.88}, "method": "Learned potentials made this structure. NEP89 quenched the two films, and PET-MAD relaxed them, and then, with every mass set to 25 u, melted the middle of the stack at 5000 K, held it at 3200 K for 4.5 ps, cooled it to 1400 K in 9 ps and then to 100 K, and relaxed it. r²SCAN at 500 eV (PAW, Γ point, dipole correction) then relaxed it for up to 12 steps, towards 0.12 eV/Å. Atoms tagged 0 stayed where the potentials put them, and those tagged 2 moved as one body. The undoped stacks' and crystalline oxides' values were calculated beforehand in the DFT code, with the same PAW files. A threshold shift is the vacuum step of a blank, which is the same stack with a layer of HfO₂, less this stack's. The blank's layer has as many cations as this one. What HSE06 adds to the blank is taken from a blank with eight. No cell was tested for whether bonds still join the silica to the hafnia.", "check_against_measurements": "At this dose the method failed its check. With La, Al and Y, mean shifts from the blank were 0.37 V off, where predicting no shift gives 0.29, though the three came out in the measured order. From the stack with no layer, which wasn't the check's zero, they were 0.20 V off. The measured values were interpolated or scaled from other doses, and the other elements and quantities are unchecked at this one. No measured shift was compared for Be.", "limits": "There is no silicon channel, gate metal or fixed charge, and the layer was put at the interface by hand. The potentials have no explicit long-range electrostatics. PET-MAD's energies favour large dipoles more than r²SCAN's do, so it probably exaggerates differences between layers. The slab's free faces can set its gap. The melt's height is fixed by an assumed volume for each oxide, which the added thickness mostly repeats.", "note": "This is one small glass. Its step scatters from glass to glass by 0.6 to 1.2 V, depending on the layer, so only the mean of many is a prediction. A state's shares are as the DFT code divides it among the atoms, and another division would give other shares.", "zero_of_the_shifts": "The blank only adds HfO₂ to HfO₂, which should shift nothing, yet its vacuum step lies 0.41 ± 0.05 V from that of the stack with no layer, for an unknown cause. So the zero of these shifts is unsure by about that much, and those from the blank were mostly more negative than the measured ones. This layer's mean shift is negative from the blank and positive from the stack with no layer, so the calculation doesn't show which way it moves a threshold.", "threshold_shift_of_all_cells_V": {"mean": -0.054, "standard_error": 0.084, "cells": 128, "mean_from_the_stack_with_no_layer": 0.356}, "r2SCAN": {"vacuum_step_hafnia_less_silica_eV": -1.285, "slab_gap_eV": 4.008, "highest_filled_state_shares": {"Si": 0.01, "O": 0.94, "Hf": 0.03, "Be": 0.02}, "lowest_empty_state_shares": {"Si": 0.0, "O": 0.43, "Hf": 0.52, "Be": 0.04}, "threshold_shift_V": -0.477, "largest_force_left_eV_per_angstrom": 0.118, "dopants": {"Be": {"effective_coordination_number": 3.47, "oxygen_bond_angstrom": 1.611, "share_of_its_oxygens_on_Si": 0.38, "share_of_its_oxygens_on_Hf": 0.79}}, "Si_O_Si_bridges": 41, "oxygens_on_one_Si": 14, "O_O_bonds": 0}, "structure_from_the_learned_potentials": {"cell_angstrom": [10.5, 10.5, 28.0], "elements": "Si O O Si O O O O O O O O O O Si O O O O Si O Si O Si O O O Si O O Si O Si Si O O O O O Si O O Si Si Si Si Si O O O O O O Si Si O O O Si Si Si Si O O O O O O Si Si O O O O Hf O O Hf Hf O O Hf O O O O O Hf Hf O O Hf Hf O O Hf O O O O O Hf O O O Hf Hf Hf O O Hf O O O Hf O O O O O O O O Hf O Hf Hf Hf Hf O O O O O O O O Hf Hf Hf Hf O O O O O O O Be Be O O Be O Be O Be Be Be Be O O O Be Be Be Be O", "tags": "100111110011010010000000101011011001100100010100000110010011110011111001221221222221111112221121211121212221121212221122112211212111221212221111111111111111111111111111", "positions_angstrom": [[5.568, 4.959, 9.861], [6.033, 1.217, 6.328], [3.886, 8.082, 8.644], [3.698, 2.955, 15.776], [0.687, 1.748, 11.895], [0.62, 7.193, 11.9], [10.438, 0.868, 9.335], [6.36, 3.537, 9.836], [4.447, 2.524, 8.055], [1.002, 2.716, 5.292], [4.731, 2.17, 14.814], [7.746, 1.681, 11.1], [8.086, 0.843, 8.014], [1.625, 7.818, 9.808], [3.244, 1.565, 8.585], [6.092, 9.52, 7.861], [1.89, 6.369, 15.518], [9.304, 9.105, 8.063], [6.905, 5.936, 6.057], [1.547, 9.244, 5.895], [5.449, 5.414, 8.307], [9.769, 4.477, 8.524], [0.288, 3.91, 7.424], [2.596, 6.413, 6.018], [6.84, 9.883, 12.284], [10.462, 9.365, 5.616], [8.51, 9.875, 10.291], [6.982, 0.121, 7.031], [7.038, 6.257, 13.398], [4.212, 4.783, 10.755], [2.14, 1.703, 5.906], [7.9, 4.183, 11.811], [7.502, 5.784, 11.899], [4.805, 9.402, 8.832], [7.857, 9.764, 5.962], [8.942, 3.369, 9.397], [2.779, 8.505, 12.292], [8.753, 5.523, 7.834], [1.642, 5.239, 5.42], [3.942, 4.464, 12.353], [5.622, 3.816, 6.156], [9.032, 7.354, 6.0], [8.516, 5.862, 6.27], [8.081, 0.179, 11.612], [4.952, 2.414, 6.504], [1.059, 0.969, 10.528], [9.152, 8.893, 6.428], [4.192, 6.049, 5.999], [2.104, 0.169, 5.354], [2.278, 7.878, 5.313], [9.487, 4.816, 5.409], [5.332, 4.119, 13.175], [1.11, 9.934, 11.1], [5.515, 5.344, 6.671], [2.284, 7.912, 8.396], [5.105, 9.578, 10.413], [2.138, 6.531, 7.573], [2.01, 1.713, 7.542], [9.135, 10.468, 8.93], [1.503, 8.379, 11.3], [10.326, 5.903, 11.257], [7.776, 3.183, 10.53], [3.814, 0.082, 8.422], [1.738, 9.137, 7.499], [0.024, 5.382, 9.71], [9.228, 0.175, 12.74], [6.421, 6.056, 10.709], [4.332, 10.46, 12.979], [5.289, 9.509, 12.007], [0.465, 4.179, 5.834], [3.65, 2.209, 5.557], [5.21, 8.003, 12.635], [7.235, 10.109, 22.642], [1.987, 3.098, 22.659], [8.671, 4.075, 16.123], [1.988, 10.103, 22.647], [4.431, 6.595, 22.708], [1.874, 8.627, 18.471], [5.86, 3.098, 21.168], [9.675, 3.102, 22.705], [7.235, 3.105, 22.636], [0.615, 10.103, 21.176], [9.676, 6.605, 22.699], [2.938, 1.852, 16.641], [8.942, 7.136, 18.73], [0.305, 8.324, 17.188], [3.609, 2.752, 19.083], [8.549, 0.984, 14.628], [9.546, 1.575, 18.252], [1.987, 6.605, 22.658], [4.431, 3.093, 22.703], [0.617, 3.104, 21.184], [5.216, 6.027, 17.336], [3.35, 5.838, 13.141], [10.0, 4.853, 20.89], [4.687, 9.477, 17.219], [2.023, 8.351, 20.696], [10.387, 1.772, 14.215], [8.718, 3.515, 18.331], [9.964, 5.681, 16.936], [7.272, 8.352, 20.691], [8.096, 5.353, 18.842], [9.998, 8.354, 20.884], [1.155, 6.624, 18.999], [2.026, 4.855, 20.703], [8.53, 8.353, 22.273], [3.279, 1.346, 22.281], [7.556, 8.691, 18.538], [5.447, 9.945, 15.365], [7.273, 4.861, 20.687], [2.246, 1.454, 18.535], [4.43, 10.095, 22.706], [2.63, 3.918, 14.943], [9.676, 10.103, 22.699], [8.526, 1.353, 22.27], [7.27, 1.354, 20.684], [0.517, 0.946, 17.01], [5.873, 9.758, 18.844], [9.999, 1.356, 20.886], [4.744, 1.346, 20.884], [8.58, 10.322, 18.441], [3.824, 7.915, 14.619], [4.749, 4.849, 20.893], [3.279, 8.345, 22.281], [6.39, 8.045, 16.813], [5.834, 7.872, 14.645], [8.527, 4.853, 22.273], [0.614, 9.912, 15.796], [5.861, 10.099, 21.173], [0.64, 2.684, 19.031], [5.434, 6.032, 15.28], [0.831, 10.178, 19.145], [2.023, 1.358, 20.696], [4.747, 8.347, 20.89], [7.182, 3.886, 14.787], [7.237, 6.604, 22.652], [9.154, 9.793, 15.35], [0.618, 6.604, 21.181], [5.866, 6.599, 21.178], [3.282, 4.846, 22.286], [0.986, 3.344, 13.389], [3.314, 10.153, 18.552], [3.855, 7.613, 17.357], [3.586, 5.372, 18.513], [6.258, 6.499, 19.067], [2.782, 3.374, 12.457], [0.208, 4.681, 12.231], [2.474, 1.606, 10.013], [6.07, 2.853, 14.121], [10.267, 6.956, 17.811], [8.841, 6.526, 11.447], [4.54, 3.967, 16.797], [0.283, 0.669, 13.065], [6.73, 1.39, 13.925], [2.823, 7.685, 15.835], [1.449, 10.242, 13.871], [0.533, 5.541, 15.794], [2.751, 5.464, 14.595], [5.283, 0.696, 14.332], [3.688, 7.43, 13.075], [7.188, 5.208, 17.11], [8.662, 2.055, 16.36], [10.401, 4.363, 14.953], [3.856, 3.894, 18.217], [2.83, 9.837, 13.232], [2.281, 5.54, 19.246], [6.264, 5.076, 14.201], [2.454, 9.186, 16.36]]}, "structure_after_r2SCAN": {"cell_angstrom": [10.5, 10.5, 28.0], "elements": "Si O O Si O O O O O O O O O O Si O O O O Si O Si O Si O O O Si O O Si O Si Si O O O O O Si O O Si Si Si Si Si O O O O O O Si Si O O O Si Si Si Si O O O O O O Si Si O O O O Hf O O Hf Hf O O Hf O O O O O Hf Hf O O Hf Hf O O Hf O O O O O Hf O O O Hf Hf Hf O O Hf O O O Hf O O O O O O O O Hf O Hf Hf Hf Hf O O O O O O O O Hf Hf Hf Hf O O O O O O O Be Be O O Be O Be O Be Be Be Be O O O Be Be Be Be O", "tags": "100111110011010010000000101011011001100100010100000110010011110011111001221221222221111112221121211121212221121212221122112211212111221212221111111111111111111111111111", "positions_angstrom": [[5.558, 4.936, 9.846], [6.033, 1.217, 6.328], [3.886, 8.082, 8.644], [3.729, 2.918, 15.692], [0.667, 1.731, 11.859], [0.598, 7.186, 11.897], [10.428, 0.859, 9.324], [6.347, 3.513, 9.826], [4.447, 2.524, 8.055], [1.002, 2.716, 5.292], [4.75, 2.147, 14.715], [7.74, 1.656, 11.063], [8.086, 0.843, 8.014], [1.633, 7.772, 9.808], [3.244, 1.565, 8.585], [6.092, 9.52, 7.861], [1.909, 6.332, 15.48], [9.304, 9.105, 8.063], [6.905, 5.936, 6.057], [1.547, 9.244, 5.895], [5.449, 5.414, 8.307], [9.769, 4.477, 8.524], [0.288, 3.91, 7.424], [2.596, 6.413, 6.018], [6.845, 9.83, 12.273], [10.462, 9.365, 5.616], [8.48, 9.851, 10.265], [6.982, 0.121, 7.031], [7.066, 6.25, 13.349], [4.188, 4.771, 10.709], [2.14, 1.703, 5.906], [7.913, 4.169, 11.777], [7.516, 5.768, 11.849], [4.805, 9.402, 8.832], [7.857, 9.764, 5.962], [8.937, 3.362, 9.377], [2.761, 8.476, 12.284], [8.753, 5.523, 7.834], [1.642, 5.239, 5.42], [3.938, 4.443, 12.306], [5.622, 3.816, 6.156], [9.032, 7.354, 6.0], [8.516, 5.862, 6.27], [8.062, 0.156, 11.587], [4.952, 2.414, 6.504], [1.062, 0.956, 10.499], [9.152, 8.893, 6.428], [4.192, 6.049, 5.999], [2.104, 0.169, 5.354], [2.278, 7.878, 5.313], [9.487, 4.816, 5.409], [5.348, 4.104, 13.093], [1.141, 9.917, 11.044], [5.515, 5.344, 6.671], [2.284, 7.912, 8.396], [5.111, 9.588, 10.4], [2.138, 6.531, 7.573], [2.01, 1.713, 7.542], [9.126, 10.462, 8.925], [1.49, 8.358, 11.285], [10.332, 5.89, 11.229], [7.772, 3.163, 10.504], [3.814, 0.082, 8.422], [1.738, 9.137, 7.499], [0.047, 5.37, 9.688], [9.232, 0.138, 12.687], [6.412, 6.032, 10.689], [4.32, 10.434, 12.934], [5.291, 9.478, 11.985], [0.465, 4.179, 5.834], [3.65, 2.209, 5.557], [5.194, 7.962, 12.572], [7.245, 10.066, 22.517], [1.997, 3.055, 22.534], [8.684, 4.026, 16.028], [1.998, 10.059, 22.522], [4.441, 6.552, 22.583], [1.876, 8.587, 18.363], [5.87, 3.055, 21.043], [9.685, 3.058, 22.58], [7.245, 3.062, 22.51], [0.625, 10.06, 21.05], [9.686, 6.562, 22.574], [2.964, 1.801, 16.534], [8.957, 7.101, 18.653], [0.301, 8.263, 17.097], [3.617, 2.724, 18.984], [8.528, 0.941, 14.561], [9.555, 1.521, 18.148], [1.997, 6.562, 22.533], [4.441, 3.05, 22.578], [0.627, 3.061, 21.059], [5.23, 5.984, 17.236], [3.351, 5.813, 13.101], [10.01, 4.809, 20.765], [4.691, 9.452, 17.114], [2.033, 8.307, 20.57], [10.352, 1.762, 14.162], [8.724, 3.455, 18.24], [9.975, 5.616, 16.9], [7.282, 8.309, 20.565], [8.134, 5.301, 18.724], [10.008, 8.311, 20.759], [1.155, 6.569, 18.884], [2.036, 4.812, 20.577], [8.54, 8.31, 22.147], [3.289, 1.302, 22.156], [7.562, 8.634, 18.418], [5.502, 9.926, 15.269], [7.283, 4.817, 20.561], [2.264, 1.414, 18.417], [4.44, 10.052, 22.581], [2.653, 3.896, 14.896], [9.686, 10.06, 22.573], [8.536, 1.31, 22.144], [7.28, 1.31, 20.559], [0.522, 0.902, 16.892], [5.889, 9.706, 18.728], [10.009, 1.313, 20.76], [4.754, 1.303, 20.759], [8.587, 10.259, 18.329], [3.858, 7.88, 14.582], [4.759, 4.806, 20.768], [3.289, 8.302, 22.156], [6.391, 7.985, 16.695], [5.867, 7.821, 14.572], [8.537, 4.809, 22.148], [0.589, 9.852, 15.708], [5.871, 10.056, 21.048], [0.652, 2.637, 18.911], [5.432, 5.974, 15.189], [0.84, 10.146, 19.019], [2.033, 1.314, 20.571], [4.757, 8.303, 20.765], [7.202, 3.852, 14.692], [7.247, 6.561, 22.526], [9.126, 9.746, 15.272], [0.628, 6.56, 21.056], [5.876, 6.556, 21.053], [3.292, 4.803, 22.161], [0.986, 3.319, 13.346], [3.324, 10.115, 18.44], [3.87, 7.581, 17.271], [3.578, 5.332, 18.391], [6.281, 6.458, 18.948], [2.783, 3.347, 12.415], [0.213, 4.66, 12.19], [2.473, 1.61, 10.007], [6.085, 2.835, 14.019], [10.286, 6.905, 17.753], [8.842, 6.512, 11.373], [4.585, 3.906, 16.718], [0.259, 0.669, 13.023], [6.736, 1.379, 13.806], [2.848, 7.649, 15.782], [1.43, 10.241, 13.8], [0.552, 5.506, 15.761], [2.774, 5.438, 14.559], [5.304, 0.68, 14.249], [3.689, 7.404, 13.049], [7.218, 5.174, 16.998], [8.649, 2.01, 16.277], [10.433, 4.346, 14.892], [3.875, 3.858, 18.116], [2.816, 9.829, 13.183], [2.272, 5.479, 19.124], [6.278, 5.047, 14.127], [2.441, 9.15, 16.268]]}, "run_times": ["melt and quench of 2 cells with the learned potential PET-MAD, 64 runs (168 atoms): 2,757 to 4,748 s each on 4 vCPUs (AMD EPYC, Intel Xeon).", "r²SCAN relaxation, 128 runs (168 atoms): 110 to 756 s each on 16 vCPUs (AMD EPYC, Intel Xeon).", "HSE06 single point, 4 runs (168 atoms): 396 to 638 s each on 16 vCPUs (AMD EPYC, Intel Xeon)."]}